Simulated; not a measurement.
{"material": "amorphous Si₅₄Mg₂₆Ti₂₀ oxide", "nominal_atomic_percent": {"Mg": 9.49, "O": 63.5, "Si": 19.71, "Ti": 7.3}, "how_its_cells_were_made": "The learned potential PET-MAD-S 1.6 cooled 6 melts of about 100 atoms (starting temperature 3600 to 4300 K) at 80 to 94 K/ps, with its pressure corrected to DFT's, to 45% of their starting temperature, and then to 300 K in a few ps. VASP, in r²SCAN+rVV10 without spin, then relaxed each glass's atoms and volume at 0 K. Springs kept the hot anions from pairing. So fast a quench leaves more disorder than a real glass has, and the composition may really crystallise or unmix.", "cell": "Number 4 of 6. One cell's values scatter about the glass's.", "atoms_in_the_cell": {"Mg": 9, "O": 61, "Si": 19, "Ti": 7}, "structure": {"method": "A learned potential's quench, last relaxed in r²SCAN+rVV10 by our DFT code.", "cubic_cell_side_angstrom": 10.528, "positions_angstrom": {"Mg": [[6.86, 8.96, 4.74], [4.86, 10.19, 10.27], [8.97, 6.61, 1.9], [10.18, 2.38, 4.47], [1.77, 8.95, 1.23], [7.62, 9.66, 8.51], [7.5, 1.51, 10.38], [8.16, 3.64, 1.95], [10.42, 5.57, 4.86]], "O": [[1.34, 1.63, 0.01], [0.77, 3.86, 5.26], [8.38, 3.14, 4.07], [9.92, 9.76, 7.63], [9.22, 2.14, 0.65], [0.33, 3.0, 2.58], [0.66, 8.59, 2.98], [7.9, 5.22, 8.46], [8.9, 1.1, 6.01], [0.01, 5.08, 8.79], [5.17, 8.66, 1.37], [0.45, 9.72, 10.23], [5.46, 1.57, 10.13], [0.83, 0.79, 5.85], [6.25, 4.61, 4.75], [7.81, 1.13, 8.44], [7.02, 2.81, 6.43], [5.03, 9.02, 5.6], [6.14, 6.61, 7.19], [3.54, 7.65, 7.38], [8.66, 7.77, 8.6], [2.33, 2.73, 6.98], [4.74, 3.71, 2.52], [6.68, 10.12, 3.08], [2.99, 7.95, 2.76], [9.34, 3.14, 7.55], [2.35, 4.72, 2.85], [2.22, 5.32, 6.99], [1.03, 4.7, 0.67], [10.31, 5.53, 2.88], [7.34, 8.81, 6.68], [2.8, 2.22, 3.51], [4.63, 1.12, 1.93], [9.29, 5.69, 6.47], [2.31, 9.02, 5.1], [2.78, 6.18, 9.38], [7.56, 5.46, 2.66], [9.02, 5.17, 0.44], [5.46, 6.06, 9.65], [1.41, 6.68, 4.74], [6.01, 1.9, 4.26], [9.89, 0.46, 2.86], [7.49, 7.0, 4.85], [3.47, 0.48, 6.33], [9.65, 9.4, 4.95], [7.43, 7.26, 0.65], [3.5, 4.12, 5.05], [1.93, 0.22, 2.11], [3.98, 3.99, 10.37], [6.72, 4.0, 0.31], [8.69, 8.54, 2.59], [6.91, 2.01, 1.81], [3.95, 6.29, 1.16], [1.77, 0.46, 8.24], [1.02, 7.52, 7.94], [3.99, 10.41, 3.81], [5.41, 6.88, 3.36], [7.4, 10.01, 0.13], [0.11, 7.15, 0.02], [2.95, 9.88, 10.34], [5.63, 9.25, 8.72]], "Si": [[2.4, 6.64, 7.87], [4.44, 7.42, 2.17], [3.69, 9.83, 5.26], [6.67, 5.93, 3.89], [9.83, 9.45, 3.32], [3.21, 0.85, 2.78], [0.88, 4.53, 2.27], [2.11, 1.16, 6.86], [10.48, 5.53, 10.33], [8.21, 2.03, 7.19], [3.47, 3.72, 3.47], [4.02, 5.59, 10.24], [1.7, 0.23, 9.82], [10.0, 10.42, 6.2], [6.09, 1.1, 2.85], [6.94, 3.13, 4.84], [1.85, 7.94, 3.99], [9.3, 4.73, 7.8], [2.2, 4.04, 6.03]], "Ti": [[7.81, 7.02, 6.87], [10.34, 8.34, 8.97], [5.26, 8.21, 7.33], [7.17, 5.62, 10.14], [0.14, 1.55, 1.4], [7.1, 8.88, 1.41], [5.19, 2.94, 0.74]]}}, "density": {"method": "The volume that VASP's r²SCAN+rVV10 gave after the learned potential's quench.", "known_error": "It was 4% from the measured density (root mean square) in 45 oxide glasses and dense films.", "g_per_cm3": 2.94}, "thermal_conductivity": {"method": "Calculated by the harmonic theory of Allen and Feldman, in r²SCAN+rVV10 without spin, by our plane-wave PAW DFT code. That relaxed the cell's atoms again at its volume, to 0.003 eV/Å, and found its force constants by perturbation theory, at 500 eV and Γ. They were interpolated to 4×4×4 wavevectors, with the long-ranged forces of the Born charges. A mode's diffusivity sums its couplings to the others by the heat flux, and we gave that sum's delta function a Gaussian's standard deviation of 1.4 meV, which is four spacings of the lower half of the modes. The modes have Bose–Einstein statistics, and the structure is frozen at every temperature. Anharmonicity, the long free paths of sound waves, any electrons' heat and a film's interfaces are left out.", "known_error": "It usually reads low, and it failed its check on films. For about 55 bulk oxide glasses at room temperature, it gave a median 0.8 of the measured value, and 0.65 to 1.1 for eight in ten. About a quarter of those were measured as diffusivities, which we multiplied by our own heat capacities. For 19 oxide and nitride films the median was 0.8 too, but that range was 0.5 to 1.6, and it predicted the changes between one laboratory's films no better than assuming none. In–Zn and In–Ga–Zn oxides read 0.45 to 0.75, and no oxide of Hf or Zr could be checked. Other temperatures are nearly unchecked, and the cold values can be much lower still, as Si₃N₄'s was at 100 K.", "cautions": ["Some of these results are doubtful; see the notes after them."], "at_300_k_w_per_m_k": 1.1, "along_x_y_and_z_at_300_k_w_per_m_k": [0.988, 1.14, 1.18], "by_temperature_w_per_m_k": {"100 K": 0.526, "150 K": 0.755, "200 K": 0.913, "250 K": 1.02, "300 K": 1.1, "400 K": 1.21, "500 K": 1.27, "600 K": 1.31}, "notes_on_the_results": {"cautions": ["In this cell, some interpolated modes away from Γ are imaginary, and are left out."]}}, "dielectric_response": {"method": "Perturbation theory in r²SCAN+rVV10 by our DFT code, on a shifted 2×2×2 mesh, with the ions' part from the harmonic modes at Γ. One soft mode can dominate that part in a cell.", "known_error": "These weren't themselves checked against measurements. In 356 oxide cells both constants were a median 2% above those of a method in VASP, whose static constant erred by about 25% against measured oxides. That one was 1.6 to 1.8 times too high for five of nine films with much La or Zr, and only 0.4 to 0.6 of the four highest measured constants, those of Nb₂O₅, SrTa₂O₆, LaLuO₃ and a bismuth borate.", "electronic_dielectric_constant": 2.93, "static_dielectric_constant": 8.22, "mean_born_charges_e": {"Mg": 2.14, "O": -1.84, "Si": 3.4, "Ti": 4.07}}, "run_times": ["r²SCAN+rVV10 relaxation, perturbation theory with a field and Allen–Feldman sums in our DFT code (96 atoms): 353 s on 16 vCPUs (AMD EPYC)."]}